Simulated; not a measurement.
{"formula": "BaNiRhCu", "space_group": "R3m", "property": "plasma frequency and Fermi velocity", "method": {"name": "r²SCAN", "program": "The DFT code and BoltzTraP2 26.3.1", "known_error": "In our tests on 28 metals, its plasma frequencies missed the measured ones by 13% in the median and were mostly too high, most of all in the magnets Fe and FeSn, at 1.7 and 2.6 times the measured."}, "notes": ["BoltzTraP2 interpolated the bands from 264 irreducible k-points. The sums over the Fermi surface are at 300 K, without spin–orbit coupling. The plasma frequency is Drude's, unscreened. All electrons are taken to have one mean free path λ, which isn't calculated. Correlations that make electrons heavier are left out."], "values": {"plasma_frequency_eV": 3.01, "rms_fermi_velocity_1e5_m_per_s": 4.06, "resistivity_times_mean_free_path_1e-16_ohm_m2": 22.5, "lowest_plasma_frequency_eV": 1.59, "highest_plasma_frequency_eV": 3.51, "resistivity_times_mean_free_path_along_best_axis_1e-16_ohm_m2": 16.1, "resistivity_times_mean_free_path_along_worst_axis_1e-16_ohm_m2": 116}, "structure": {"cell": {"a": 4.236, "c": 16.162}, "sites": [["Ba", "3a", 0, 0, 0], ["Ni", "3a", 0, 0, 0.1823], ["Rh", "3a", 0, 0, 0.5062], ["Cu", "3a", 0, 0, 0.8144]], "relaxed_in": "r²SCAN", "starting_structure": "a calculated one from the Alexandria database"}, "ground_state": {"method": "r²SCAN", "program": "dft", "energy_above_hull_meV_per_atom": 13, "magnetic_order": "none"}, "notes_on_the_results": {"notes": ["The plasma frequency is 3.51 eV in the ab plane and 1.59 along c, with a root mean square of 3.01. On their own k-mesh, these sums have 0.44 states per eV and atom at the Fermi level.", "The resistivity times λ is 16.1 × 10⁻¹⁶ Ω m² in the ab plane and 116 along c, with a harmonic mean of 22.5."]}, "run_times": {"this_property": ["r²SCAN single point with band energies, 3 runs (4 atoms, 675 k-points): from 13 s (bands at 133 k-points) to 33 s (bands at 320 k-points) on 4 vCPUs (AMD EPYC), summing to 77 s.", "BoltzTraP2, band interpolation and Boltzmann transport, 2 runs (4 atoms, 4 bands): 5 s (264 irreducible k-points) and 6 s (133 irreducible k-points) on 4 vCPUs (AMD EPYC).", "Together these used 5.9 vCPU-minutes."]}}